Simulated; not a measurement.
{"formula": "CsCdH", "space_group": "Cmcm", "property": "Bader charges", "method": {"name": "r²SCAN+rVV10, with Bader's analysis of the density", "program": "our DFT code", "known_error": "In our tests on over 100 crystals, our DFT code's and VASP's mean charges of an element differed by 0.01 e in the median, and by about 0.3 e at most, in perchlorates, where our DFT code's match a calculation with all the electrons."}, "notes": ["A Bader charge is not an oxidation state: in a salt it's usually smaller, and in an alloy it also counts how the atoms share the space.", "Our own script averages the atoms' charges, and gives any maximum of the density on a bond between two like atoms of a non-metal or metalloid to those atoms.", "Electrons between the atoms, as in an electride, count as an atom's unless the density has a maximum there."], "structure": {"cell": {"a": 4.049, "b": 16.896, "c": 5.031}, "sites": [["Cs", "4c", 0, 0.1583, 0.25], ["Cd", "4c", 0, 0.4637, 0.25], ["H", "4c", 0, 0.3487, 0.25]], "relaxed_in": "r²SCAN+rVV10", "starting_structure": "a calculated one from the Alexandria database"}, "values": {"mean_charges_e": {"Cs": 0.7, "Cd": -0.12, "H": -0.58}, "mean_basin_volumes_Å3": {"Cs": 39.8, "Cd": 31.4, "H": 14.9}}, "ground_state": {"method": "r²SCAN+rVV10", "program": "our DFT code", "energy_above_hull_meV_per_atom": 77, "magnetic_order": "none"}, "run_times": {"this_property": ["Our DFT code, r²SCAN+rVV10 single point with Bader charges (6 atoms, 480 k-points): 24 s on 4 vCPUs (Intel Xeon)."]}}